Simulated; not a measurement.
{"formula": "La4Ir3Pd", "space_group": "Pmm2", "property": "relaxed structure and formation energy", "method": {"name": "r²SCAN", "program": "our DFT code", "known_error": "On alloys and other crystals with few anions or none in our tests, it missed measured formation enthalpies by 0.05 eV per atom and volumes by 1.5% on average. Its competing phases and elements may have used any of our builds. Put on one zero, their energies agreed within 0.13 meV per atom in nine of ten, but about one magnetic run in fifty ended in another state."}, "notes": ["A learned potential took the relaxation's first steps, and DFT finished it. No distortion of lower symmetry was looked for, except any that an order of spins or orbitals brings, so the crystal may be unstable against one.", "The values with spin–orbit coupling rest on a further run, with no atom moved. All the others leave it out. In our tests on six compounds, our DFT code and VASP differed by 0.01 eV per atom on average in the coupling's effect on the formation energy.", "The hull is built from a list of measured and predicted phases of these elements, in the same method. Most of those were relaxed by a learned potential and then loosely by DFT, which in a few left the potential's cell as it was.", "In our tests the cohesive energies of 22 transition metals missed by 0.4 eV per atom on average, and a compound carries its elements' errors in proportion.", "The states at the Fermi level are averaged over about 0.1 eV.", "A label such as La1 counts that element's sites, in the structure's order.", "The formation energy is relative to double hcp La, fcc Ir and fcc Pd (ferromagnetic in r²SCAN, unlike the real metal; the moments lower that metal by about 10 meV per Pd atom).", "Our list of phases has no other structure of this formula, so none was compared."], "structure": {"cell": {"a": 4.003, "b": 4.356, "c": 11.132}, "sites": [["La", "1a", 0, 0, 0], ["La", "1b", 0, 0.5, 0.2849], ["La", "1c", 0.5, 0, 0.5009], ["La", "1d", 0.5, 0.5, 0.7692], ["Ir", "1a", 0, 0, 0.7353], ["Ir", "1b", 0, 0.5, 0.5513], ["Ir", "1c", 0.5, 0, 0.2266], ["Pd", "1d", 0.5, 0.5, 0.0575]], "relaxed_in": "r²SCAN", "before_relaxation": {"source": "a calculated one from the Alexandria database", "space_group": "Pmm2", "cell": {"a": 4.002, "b": 4.4, "c": 11.136}, "sites": [["La", "1a", 0, 0, 0], ["La", "1b", 0, 0.5, 0.2843], ["La", "1c", 0.5, 0, 0.5003], ["La", "1d", 0.5, 0.5, 0.7694], ["Ir", "1a", 0, 0, 0.734], ["Ir", "1b", 0, 0.5, 0.5513], ["Ir", "1c", 0.5, 0, 0.2256], ["Pd", "1d", 0.5, 0.5, 0.0557]]}}, "values": {"formation_energy_eV_per_atom": -0.794, "energy_above_hull_meV_per_atom": 31, "cohesive_energy_eV_per_atom": 5.94, "band_gap_eV": 0.0, "states_at_fermi_level_per_eV_per_atom": 0.37, "unenhanced_sommerfeld_coefficient_mJ_per_K2_per_mol_of_atoms": 0.87, "density_g_per_cm3": 10.6, "volume_Å3_per_atom": 24.26, "magnetic_order": "none", "formation_energy_with_spin_orbit_eV_per_atom": -0.763, "band_gap_with_spin_orbit_eV": 0.0, "states_at_fermi_level_with_spin_orbit_per_eV_per_atom": 0.38, "dimensions_of_bonding": 3, "is_polar": true, "nearest_neighbours_Å": {"Ir–Pd": 2.88, "La–Ir": 2.95}, "neighbours": {"La1": "3 Ir (1 at 2.95 and 2 at 3.22 Å), 4 Pd at 3.03 Å and 8 La (2 at 3.85, 4 at 3.92 and 2 at 4.00 Å)", "La2": "5 Ir (1 at 2.97 and 4 at 3.03 Å), 2 Pd at 3.23 Å and 8 La (4 at 3.81, 2 at 3.85 and 2 at 4.00 Å)", "La3": "7 Ir (4 at 3.01, 1 at 3.05 and 2 at 3.29 Å) and 8 La (2 at 3.70, 4 at 3.81 and 2 at 4.00 Å)", "La4": "6 Ir (4 at 2.98 and 2 at 3.14 Å), 1 Pd at 3.21 Å and 8 La (2 at 3.70, 4 at 3.92 and 2 at 4.00 Å)", "Ir1 and Ir2": "7 La at 2.95 to 3.29 Å and 2 Ir at 2.99 Å", "Ir3": "2 Pd at 2.88 Å and 7 La (4 at 3.03, 1 at 3.05 and 2 at 3.22 Å)", "Pd": "2 Ir at 2.88 Å and 7 La (4 at 3.03, 1 at 3.21 and 2 at 3.23 Å)"}, "lowest_mixture_of_other_formulas": [{"formula": "LaIr", "space_group": "P6_3/mmc", "share_of_atoms": 0.5, "formation_energy_eV_per_atom": -0.8, "structure_is_from": "Alexandria"}, {"formula": "La2IrPd", "space_group": "P2_1/m", "share_of_atoms": 0.5, "formation_energy_eV_per_atom": -0.851, "structure_is_from": "OQMD"}], "energy_above_that_mixture_meV_per_atom": 31}, "notes_on_the_results": {"notes": ["The relaxed crystal is itself among the listed phases, one from Alexandria.", "No lower state came from starting with parallel spins."]}, "run_times": {"relaxation_and_ground_state": ["The learned potential PET-MAD, first guess at the structure, which DFT may not use (8 atoms): 16 s on 4 vCPUs (AMD EPYC).", "Our DFT code, r²SCAN single point, 5 runs (8 atoms): from 14 s (168 k-points, light settings) to 35 s (432 k-points) on 4 vCPUs (AMD EPYC), summing to 1.9 min.", "Our DFT code, r²SCAN relaxation (8 atoms, 210 k-points, 7 steps): 15 s on 16 vCPUs (AMD EPYC).", "Our DFT code, r²SCAN single point with band energies (8 atoms, 240 k-points, bands at 219 k-points): 18 s on 16 vCPUs (AMD EPYC).", "Our DFT code, r²SCAN single point with density of states (8 atoms, 147 k-points, 1,176-point k-mesh for the density of states): 12 s on 16 vCPUs (AMD EPYC).", "Our DFT code, r²SCAN+SOC single point with density of states (8 atoms, 147 k-points, 1,176-point k-mesh for the density of states): 68 s on 16 vCPUs (AMD EPYC).", "Together these used 39 vCPU-minutes."]}}